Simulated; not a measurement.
{"formula": "NbVRu", "space_group": "P4/nmm", "property": "plasma frequency and Fermi velocity", "method": {"name": "r²SCAN", "program": "The DFT code and BoltzTraP2 26.3.1", "known_error": "In our tests on 28 metals, its plasma frequencies missed the measured ones by 13% in the median and were mostly too high, most of all in the magnets Fe and FeSn, at 1.7 and 2.6 times the measured."}, "notes": ["BoltzTraP2 interpolated the bands from 510 irreducible k-points. The sums over the Fermi surface are at 300 K, without spin–orbit coupling. The plasma frequency is Drude's, unscreened. All electrons are taken to have one mean free path λ, which isn't calculated. Correlations that make electrons heavier are left out."], "values": {"plasma_frequency_eV": 4.6, "rms_fermi_velocity_1e5_m_per_s": 4.09, "resistivity_times_mean_free_path_1e-16_ohm_m2": 10.4, "lowest_plasma_frequency_eV": 2.5, "highest_plasma_frequency_eV": 5.34, "resistivity_times_mean_free_path_along_best_axis_1e-16_ohm_m2": 7.69, "resistivity_times_mean_free_path_along_worst_axis_1e-16_ohm_m2": 36.1}, "structure": {"origin_choice": 2, "cell": {"a": 2.914, "c": 10.627}, "sites": [["Nb", "2c", 0.25, 0.25, 0.1084], ["V", "2c", 0.25, 0.25, 0.4256], ["Ru", "2c", 0.25, 0.25, 0.7071]], "relaxed_in": "r²SCAN", "starting_structure": "a calculated one from the Alexandria database"}, "ground_state": {"method": "r²SCAN", "program": "dft", "energy_above_hull_meV_per_atom": 70, "magnetic_order": "none"}, "notes_on_the_results": {"notes": ["The plasma frequency is 5.34 eV in the ab plane and 2.50 along c, with a root mean square of 4.60. On their own k-mesh, these sums have 0.73 states per eV and atom at the Fermi level.", "The resistivity times λ is 7.69 × 10⁻¹⁶ Ω m² in the ab plane and 36.1 along c, with a harmonic mean of 10.4."]}, "run_times": {"this_property": ["r²SCAN single point with band energies, 4 runs (6 atoms, 484 k-points): from 10 s (bands at 84 k-points) to 19 s (bands at 320 k-points) on 4 vCPUs (AMD EPYC), summing to 59 s.", "r²SCAN single point with band energies (6 atoms, 484 k-points, bands at 510 k-points): 8 s on 16 vCPUs (AMD EPYC).", "BoltzTraP2, band interpolation and Boltzmann transport, 3 runs (6 atoms, 7 bands): from 7 s (225 irreducible k-points) to 9 s (84 irreducible k-points) on 4 vCPUs (AMD EPYC), summing to 24 s.", "Together these used 7.7 vCPU-minutes."]}}